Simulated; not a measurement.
{"formula": "CdSb2F8", "space_group": "C2/m", "property": "refractive index and optical absorption", "method": {"name": "r²SCAN+rVV10 by independent particles, moved to HSE06's gap, without excitons, local fields, phonons or spin–orbit coupling", "program": "dft", "known_error": "In our tests on 54 crystals with direct gaps over 1.2 eV, it missed the refractive index measured below the gap by 3% on average, while Abbe numbers were about a quarter too high, and absorption near the edge was often only half the measured."}, "notes": ["Local fields would lower the index and the absorption most for light polarised perpendicular to its layers. In our tests on four layered semiconductors, that index less the one within the layers was 0.2 to 0.6 too high, so a large birefringence may be half the real one, and a small one many times too small or of the wrong sign. If p, d or f levels of Sb form a band edge, spin–orbit coupling mixes them, which can brighten a weak or forbidden transition, though not one that parity forbids, and can shrink the spread between polarisations.", "The onsets rest on HSE06's gap, which is too narrow in such halides, and leave out excitons, which lower a real edge and so take back part of that error. In our tests on five, that gap lay from 1.5 eV under the measured edge of absorption to 0.3 above it.", "Coordinates of k are in the reciprocal axes of the conventional cell.", "The remaining notes are on the crystal's structure and ground state.", "The gap of a halide in r²SCAN+rVV10 is typically 25 to 35% too narrow, by our tests."], "values": {"refractive_index_at_long_wavelengths": 1.67, "electronic_permittivity": 2.79, "refractive_index_at_589_nm": 1.7, "refractive_index_at_589_nm_by_polarisation": {"at 12° from c": 1.65, "at 29° from a": 1.72, "along b": 1.73}, "birefringence_at_long_wavelengths": 0.074, "birefringence_at_589_nm": 0.08, "abbe_number": 37, "onset_of_direct_absorption_at_1_per_μm_eV": 5.53, "onset_above_band_gap_eV": 0.08, "onset_of_direct_absorption_at_10_per_μm_eV": 5.98, "direct_absorption_at_589_nm_per_μm": 0, "efficiency_of_an_ideal_solar_cell_0.5_μm_thick_by_direct_absorption_percent": 0.0}, "structure": {"cell": {"a": 9.566, "b": 7.117, "c": 5.14, "beta": 107.09}, "sites": [["Cd", "2a", 0, 0, 0], ["Sb", "4i", 0.3381, 0, 0.6808], ["F", "4i", 0.1358, 0, 0.7032], ["F", "4i", 0.3892, 0, 0.0824], ["F", "8j", 0.1569, 0.2077, 0.2398]], "relaxed_in": "r²SCAN+rVV10", "starting_structure": "a calculated one from the Alexandria database"}, "ground_state": {"method": "r²SCAN+rVV10", "program": "dft", "energy_above_hull_meV_per_atom": 24, "magnetic_order": "none"}, "notes_on_the_results": {"notes": ["Every transition is moved up by 0.96 eV, which makes the least direct gap 5.53 eV, as in HSE06. The band gap in HSE06 is 5.44 eV, and without phonons nothing is absorbed between the two.", "The transition across r²SCAN+rVV10's least direct gap, at a point near k = (0.06, 0.44, 0), is weak: its Kane energy 2|p|²/m is 0.78 eV, as a mean over polarisations. The first transition at that point whose mean Kane energy is 1 eV or more lies 0.95 eV higher.", "Some polarisation reaches 1 per μm at 5.53 eV, and at 5.75 eV all of them do, a spread of 0.23 eV. The first polarisation lies at 3° from a and the last perpendicular to the ab plane, 84° apart.", "Up to 13 eV, the mean ε₂, smoothed by 0.1 eV, has peaks of 3.1 at 6.6 eV, 3.3 at 7.6 eV, 3.1 at 8.4 eV and 2.4 at 9.1 eV."]}, "run_times": {"this_property": ["HSE06 single point with band energies (11 atoms, 36 k-points, bands at 7 k-points): 14 s on 16 vCPUs (AMD EPYC).", "r²SCAN+rVV10 single point with independent-particle optics (11 atoms, 105 k-points, 89 bands, k·p interpolation between the k-points): 31 s on 4 vCPUs (AMD EPYC).", "r²SCAN+rVV10 single point with independent-particle optics (11 atoms, 105 k-points, 1 k-point for the optics, 23 empty bands): 19 s on 4 vCPUs (AMD EPYC).", "Together these used 7.1 vCPU-minutes."]}}